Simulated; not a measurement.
{"formula": "Nb3Ni2Pt3", "space_group": "Immm", "property": "electric field gradients and quadrupole couplings", "method": {"name": "r²SCAN", "program": "our DFT code", "known_error": "These runs use's own PAW data, which differ from the ground state's."}, "notes": ["The gradients are for atoms at rest. Vzz is the tensor's principal value of largest size. A coupling is the size of eQVzz/h, for the isotope's tabulated quadrupole moment Q (Stone, IAEA, INDC(NDS)-0833, 2021). A site's number counts its element's sites in the structure's order.", "Spin–orbit coupling is left out, which can move the gradients at and beside Pt. In our tests it moved some heavy elements' by next to nothing, and Bi's in Bi₂Se₃ by over half."], "caution": "Some of these results are doubtful; see the notes after them.", "structure": {"cell": {"a": 3.942, "b": 3.999, "c": 15.035}, "sites": [["Nb", "2a", 0, 0, 0], ["Nb", "4j", 0.5, 0, 0.1381], ["Ni", "4i", 0, 0, 0.2502], ["Pt", "2c", 0.5, 0.5, 0], ["Pt", "4j", 0.5, 0, 0.368]], "relaxed_in": "r²SCAN", "starting_structure": "a calculated one from the Alexandria database"}, "values": {"sites": {"Nb1": {"Vzz_1e21_V_per_m2": 0.93, "asymmetry": 0.83, "isotope": "93Nb", "quadrupole_coupling_size_MHz": 7.16, "highest_NQR_line_MHz": 1.12}, "Nb2": {"Vzz_1e21_V_per_m2": 2.71, "asymmetry": 0.19, "isotope": "93Nb", "quadrupole_coupling_size_MHz": 21.0, "highest_NQR_line_MHz": 3.48}, "Ni": {"Vzz_1e21_V_per_m2": -1.75, "asymmetry": 0.71, "isotope": "61Ni", "quadrupole_coupling_size_MHz": 6.84, "highest_NQR_line_MHz": 3.7}, "Pt1": {"Vzz_1e21_V_per_m2": -5.87, "asymmetry": 0.86, "Vzz_axis": "along b"}, "Pt2": {"Vzz_1e21_V_per_m2": 1.27, "asymmetry": 0.94, "Vzz_axis": "along b"}}}, "ground_state": {"method": "r²SCAN", "program": "our DFT code", "energy_above_hull_meV_per_atom": 80, "magnetic_order": "none"}, "notes_on_the_results": {"notes": ["At Pt2, a coarser mesh of k-points changes the gradient by 7%.", "By Löwdin's projections in our DFT code, Pt1's d orbitals hold 8.84 electrons, and dxy + dx²−y² − (dxz + dyz)/2 − dz² is +0.05, with z along the axis of Vzz; Pt2's d orbitals hold 8.89 electrons, and dxy + dx²−y² − (dxz + dyz)/2 − dz² is +0.05, with z along the axis of Vzz. These counts move charge from anions to cations, so they compare only between sites with like neighbours, and to about 0.03 electron. A positive imbalance makes Vzz more positive, but uneven p orbitals, which aren't counted, often outweigh it.", "The gradient at Pt1 and Pt2 is what is left of large parts that cancel.", "The gradient at Ni is less sure than the known error says. In our repeats of gradients over 0.3 × 10²¹ V/m² that passed our other checks, our DFT code's and VASP's sizes differed by over a quarter at 17 of 48 sites of Ni, against 4% of the sites of most other elements.", "At Nb1, Nb2 and Ni, a coarser mesh of k-points may change the gradient by up to a quarter, or by 0.04 × 10²¹ V/m² where it is small.", "We haven't compared a gradient at Pt1 and Pt2 with measurement, so the known error doesn't cover it.", "Where the asymmetry is near 1, Vzz's sign and axis say little."]}, "run_times": {"this_property": ["Our DFT code, r²SCAN single point with electric field gradients (8 atoms, 3,456 k-points): 89 s on 4 vCPUs (Intel Xeon).", "Our DFT code, r²SCAN single point with electric field gradients on a coarser k-mesh as a check (8 atoms, 1,728 k-points): 67 s on 4 vCPUs (Intel Xeon).", "Our DFT code, r²SCAN single point (8 atoms, 800 k-points): 65 s on 4 vCPUs (Intel Xeon).", "Together these used 15 vCPU-minutes."]}}